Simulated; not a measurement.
{"formula": "LuNbO4", "space_group": "C2/c", "property": "point defect", "of": {"defect": "Ni on Nb's site"}, "method": {"name": "HSE06 supercell at one k-point, with the atoms held where r²SCAN left them after a search in PBEsol, and corrected for its size", "program": "VASP 6.6.1, with our DFT code for the band gap and the permittivities, and pydefect 0.10.1 for the correction", "known_error": "Twelve levels of V to Ni in five semiconductors, none an oxide or halide, lay 0.2 eV too near the valence band on average and up to 0.75."}, "notes": ["Charges from +3 to −4 were calculated, in a supercell of 60 atoms whose images lie 9.7 Å apart. There, at one mean-value k-point, away from Γ, VASP relaxed 38 defect structures with PBEsol, and then, with r²SCAN, the best at each charge that the defect held. A relaxation stops, often at its first step in the second functional, once it is predicted to gain under 4 meV more in the first or 8 meV in the second, and that gain is counted. One that runs out of steps may have up to 50 meV left. The size correction (after Kumagai and Oba) uses a static permittivity of 14 to 30 by axis.", "Where Ni has a partly filled d or f shell, its levels are less sure, since its structures and spins are r²SCAN's, and a hybrid too can misplace such a shell.", "Only the nearest neighbours are listed, so longer bonds may be left out.", "In such a compound of Nb, HSE06's gap may be too wide as well as too narrow, and the levels' depths err with it.", "The remaining notes are on the crystal's structure and ground state.", "In a wide-gap oxide of Ti, V, Nb, Ta, Mo or W, the gap in r²SCAN is typically 0 to 15% below the measured edge of absorption, by our tests."], "caution": "Some of these results are doubtful; see the notes after them.", "structure": {"cell": {"a": 7.014, "b": 10.833, "c": 5.054, "beta": 132.17}, "sites": [["Lu", "4e", 0, 0.1282, 0.25], ["Nb", "4e", 0, 0.6097, 0.25], ["O", "8f", 0.1651, 0.2881, 0.6631], ["O", "8f", 0.2499, 0.0324, 0.793]], "relaxed_in": "r²SCAN", "starting_structure": "a calculated one from the Materials Project"}, "values": {"host_band_gap_eV": 5.23, "stable_charges": [2, 1, -2, -3], "further_charges_may_be_stable": true, "transition_levels": [{"charges": "+2/+1", "above_valence_band_eV": 1.31, "below_conduction_band_eV": 3.92}, {"charges": "+1/-2", "above_valence_band_eV": 1.41, "below_conduction_band_eV": 3.82}, {"charges": "-2/-3", "above_valence_band_eV": 2.85, "below_conduction_band_eV": 2.38}]}, "ground_state": {"method": "r²SCAN", "program": "our DFT code", "energy_above_hull_meV_per_atom": 0, "magnetic_order": "none"}, "notes_on_the_results": {"notes": ["VASP then ran HSE06 on seven of the defect's structures and on the perfect cell, with the atoms held. Those are the states that were stable in r²SCAN or might become so, and the hybrid hasn't tested any other charge. The valence-band top is the perfect cell's highest level, moved by r²SCAN's step from its k-point to the true top, and the gap of 5.2 eV is HSE06's by our DFT code.", "As the Fermi level rises through the gap, the defect's charge goes from +2 to +1, then −2, then −3. (+2/+1) lies 1.31 eV above the valence-band top and 3.92 eV below the conduction-band bottom. (+1/−2) lies 1.41 eV above the valence-band top and 3.82 eV below the conduction-band bottom. It takes more than one electron at once (negative U), and there the charge 0 lies 0.56 eV higher and −1 lies 0.03 eV higher. (−2/−3) lies 2.85 eV above the valence-band top and 2.38 eV below the conduction-band bottom.", "Counting from the valence-band top, the study from r²SCAN's energies, in the same gap, has (+3/+2) at 0.08 eV; (+2/0) at 1.32 eV; (0/−1) at 1.40 eV; (−1/−2) at 1.83 eV; (−2/−3) at 3.20 eV.", "At a charge of −3, with two unpaired electrons and 90% of the atoms' spin on one Ni, it has 4 O at 1.96 to 2.02 Å, where Nb had 4 O at 1.86 to 1.92 Å. At a charge of −2, with three unpaired electrons and 72% of the atoms' spin on one Ni, it has 4 O at 1.86 to 1.93 Å, where Nb had 4 O at 1.86 to 1.92 Å. At a charge of +1, it has 6 O at 1.85 to 1.95 Å, where Nb had 4 O at 1.86 to 1.92 Å, and lies 0.6 Å off the site, and 2 O atoms have moved 0.8 Å towards the defect's site. At a charge of +2, with three unpaired electrons and 62% of the atoms' spin on one Ni and one O, it has 5 O at 1.76 to 1.91 Å, where Nb had 4 O at 1.86 to 1.92 Å (of which 1 O is now 2.64 Å away), and lies 1.0 Å off the site, and one O atom has moved 1.8 Å off its site.", "At a charge of +1, HSE06 leaves a force of 1.5 eV/Å, net of any in the perfect cell, on an atom, so that state might gain up to some tenths of an eV by relaxing."]}, "run_times": {"this_property": ["Our DFT code, r²SCAN single point (12 atoms, 75 k-points): 7 s on 4 vCPUs (AMD EPYC).", "Our DFT code, HSE06 single point with band energies (12 atoms, 45 k-points, bands at 6 k-points): 54 s on 16 vCPUs (AMD EPYC).", "Our DFT code, r²SCAN single point with band energies (12 atoms, 128 k-points, bands at 4 k-points): 8 s on 4 vCPUs (AMD EPYC).", "Our DFT code, r²SCAN DFPT Γ-point phonons, permittivity and Born charges with their ground state (12 atoms, 75 k-points, further k-points of its own for the field's response): 22 s on 16 vCPUs (AMD EPYC).", "pydefect, finite-size charge corrections, 51 runs: 2 to 4 s each on 4 vCPUs, summing to 2.1 min.", "Its runs, timed or not, include those on the perfect crystal, and the semilocal search for the defect's structures."]}}